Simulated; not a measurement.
{"formula": "Ba3Pd2Ag7", "space_group": "R-3m", "property": "optical response and colour of a metal", "method": {"name": "r²SCAN", "program": "dft", "known_error": "In our tests on 21 metals, its reflectance near 633 nm missed the measured one by 4 percentage points in the median, but by 19 to 28 in copper, TiN and AuAl₂, and in an earlier test by 38 in VN."}, "notes": ["The spectrum is that of independent particles, without local fields or spin–orbit coupling. The free electrons' damping isn't calculated, but taken as 0.1 eV. The transitions between bands are smeared by 0.1 eV, and their lifetimes, which would smooth peaks and dips, are left out.", "A reflectance is a flat surface's at normal incidence, and the colour is that of its mirror reflection in daylight. They and ε are means over polarisations. The film is free-standing and has that mean ε, and the sunlight is AM1.5G. The sphere is far smaller than the wavelength, and a value for a range is a mean over photon energy.", "r²SCAN puts the filled d bands of Ag too high, so any transitions from them begin too low, in a true metal by some tenths of an eV.", "The lowest plasmon is taken as the first energy at which ε₁ rises through zero with an ε₂ under 2, or under 5 if that zero is sharp. The strongest peak of energy loss can lie far higher. Over 8 eV ε₁ often grazes zero, so the plasmon can be many eV wide, and another zero could have counted. Its energy hasn't been tested against measurement."], "structure": {"cell": {"a": 5.811, "c": 28.725}, "sites": [["Ba", "3a", 0, 0, 0], ["Ba", "6c", 0, 0, 0.1402], ["Pd", "6c", 0, 0, 0.3327], ["Ag", "3b", 0, 0, 0.5], ["Ag", "18h", 0.1662, 0.8338, 0.4117]], "relaxed_in": "r²SCAN", "starting_structure": "a calculated one from the Alexandria database"}, "values": {"unscreened_plasma_energy_of_free_electrons_eV": 3.49, "least_unscreened_plasma_energy_over_polarisations_eV": 3.37, "polarisation_of_plasmon_and_onset": "none, as they are those of the mean ε", "lowest_plasmon_eV": 8.19, "interband_onset_eV": null, "reflectance_percent": {"450 nm": 47, "550 nm": 51, "633 nm": 56, "650 nm": 57}, "permittivity_at_633_nm": {"ε1": -5.1, "ε2": 11}, "interband_ε2": {"0.5 eV": 71, "0.75 eV": 47, "1 eV": 33, "1.25 eV": 23, "1.5 eV": 16, "2 eV": 11, "3 eV": 8.0, "5 eV": 4.4}, "plasmonic_quality_−ε1/ε2_at_633_nm": 0.46, "colour_CIELAB": {"L*": 77, "a*": 1, "b*": 5, "C*": 5}, "sunlight_absorbed_by_an_opaque_piece_percent": 39, "daylight_through_a_10_nm_film_percent": 39, "width_of_hyperbolic_range_eV": 0.0, "absorption_of_a_small_sphere_in_water_um2_per_um3": {"400 to 700 nm": 28, "700 to 1350 nm": 6.5}, "mean_interband_ε2_from_800_to_2500_nm": 36}, "ground_state": {"method": "r²SCAN", "program": "dft", "energy_above_hull_meV_per_atom": 90, "magnetic_order": "none"}, "notes_on_the_results": {"notes": ["The free electrons' plasma energy is 3.49 eV (3.4 across c and 3.7 along c). The mean ε₁ first rises through zero at 4.38 eV, but with an ε₂ of 3.9 that is too damped to count as a plasmon. With such a loss a zero counts only if its width is under a fifth of its energy, and this one's width is 2.53 eV. The lowest zero that is sharp, or has little loss, is the plasmon at 8.19 eV. By axis, the lowest plasmons are: none under 8 eV (a zero at 4.29 eV is too damped) across c and 7.70 eV (a zero at 4.79 eV is too damped) along c.", "The mean ε₂ of the transitions between bands is already over 1 at 0.3 eV, the lowest energy that is looked at, so no onset is given. A clear window, in which it stays under 1 just above the plasmon, is looked for only where the plasmon lies under 5 eV.", "At 633 nm, depending on the polarisation, it reflects 54% across c and 58% along c, a contrast of 4 points.", "Between 0.5 and 5 eV, a small sphere of it in water absorbs with its most prominent peak at 4.04 eV, where its cross-section for each volume is 76 μm² per μm³ and ε is −1.9 + 3.8i for the polarisation that absorbs most. The sphere's plasmon needs ε₁ near −3.5 and a small ε₂.", "From 4.30 eV to 4.79 eV, ε₁ is negative for one polarisation and positive for another, and that is the widest of several such stretches. But to count as hyperbolic it has to be larger in size than ε₂ in both, and no such range is 0.05 eV wide. Within that stretch it comes nearest at 4.45 eV, where ε is 0.47 + 4.3i across c and −0.39 + 3.3i along c."]}, "run_times": {"this_property": ["r²SCAN single point with independent-particle optics (12 atoms, 256 k-points, 205 bands, k·p interpolation between the k-points): 3.9 min on 4 vCPUs (Intel Xeon)."]}}